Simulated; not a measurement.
{"formula": "Rb2MnVF6", "space_group": "Fm-3m", "property": "band gap", "method": {"name": "HSE06, without phonons or spin–orbit coupling", "program": "dft", "known_error": "In our tests on 44 magnetic insulators of 3d metals, HSE06 missed the measured gap, mostly an edge of absorption, by 0.7 eV on average, and was usually too wide."}, "notes": ["The least direct gap is taken within one spin.", "Excitations within a partly filled d shell can absorb light far below this gap.", "The remaining notes are on the crystal's structure and ground state.", "r²SCAN+U can choose the wrong magnetic order, or give one to a crystal that really has none."], "values": {"band_gap_eV": 3.63, "gap_type": "between opposite spins", "valence_top_at": "X", "conduction_bottom_at": "Γ", "least_direct_gap_eV": 3.91, "least_direct_gap_at": "Γ", "sizes_of_the_largest_moments_within_atomic_spheres_μB": {"Mn": 4.27, "V": 2.28}}, "structure": {"cell": {"a": 8.425}, "sites": [["Rb", "8c", 0.25, 0.25, 0.25], ["Mn", "4a", 0, 0, 0], ["V", "4b", 0.5, 0.5, 0.5], ["F", "24e", 0.2513, 0, 0]], "relaxed_in": "r²SCAN+U (U = 1.7 eV on Mn and 1 eV on V)", "starting_structure": "a calculated one from the Alexandria database"}, "ground_state": {"method": "r²SCAN+U", "program": "dft", "energy_above_hull_meV_per_atom": 2, "band_gap_eV": 2.7, "magnetic_order": "ferrimagnetic"}, "notes_on_the_results": {"notes": ["The valence top is in the minority spin, and the conduction bottom in the other."]}, "run_times": {"this_property": ["HSE06 single point (10 atoms, 4×4×4 k-mesh, spin-polarised): 26 s on 16 vCPUs (Intel Xeon)."]}}